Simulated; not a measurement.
{"series": "Mn in the voids of amorphous W–N", "what_changes": "the share of N", "about": "These values are gathered from the members' own records, and the series may have further members that aren't given here. A pair of members is compared in the methods that have both. The methods disagree on it if two put it in opposite orders, each by more than any stated margin, and it's otherwise too close to tell if one is within that margin. Signs are counted likewise. A percentage is null where the mean size is within the margin. Agreement between methods doesn't show that they're right.", "quantities": [{"quantity": "the mean solution energy of an extra atom that was put into a void, against its element, in eV", "methods_and_checks": ["Plane-wave PAW DFT, on paths that a learned potential proposed, in cells of 100 to 120 atoms that learned potentials quenched. The other methods are single points on them, and PBEsol's and RPBE's are scaled to their own volumes. This missed its check. It rests on three loose measurements of Cu's activation energy, with a mark of 25% on average. The last probably includes the energy of solution, and our mean top over the element is 58% under it. We found no value that we could use for amorphous Ta–N, Ta–Si–N, Ti–Si–N, W–N or a carbide. In 32 scored cases in metallic glasses the same barrier was on average 53% off, and too low in all. So these single hops' barriers and rates shouldn't be taken for those of long-range diffusion. No solution energy was checked. Sites differ, so in nitrides and carbides a case's mean solution energy has a standard error of about 0.24 eV (34% of its typical size), and its mean barrier one of 0.23 eV (18%). In other hosts those are 0.16 eV (26%) and 0.18 eV (16%)."], "members": [{"member": "amorphous W₄N"}, {"member": "amorphous W₂N"}, {"member": "amorphous WN"}]}, {"quantity": "the mean barrier of the lowest single hop that was found from where it came to rest, in eV", "methods_and_checks": ["Plane-wave PAW DFT, on paths that a learned potential proposed, in cells of 100 to 120 atoms that learned potentials quenched. The other methods are single points on them, and PBEsol's and RPBE's are scaled to their own volumes. This missed its check. It rests on three loose measurements of Cu's activation energy, with a mark of 25% on average. The last probably includes the energy of solution, and our mean top over the element is 58% under it. We found no value that we could use for amorphous Ta–N, Ta–Si–N, Ti–Si–N, W–N or a carbide. In 32 scored cases in metallic glasses the same barrier was on average 53% off, and too low in all. So these single hops' barriers and rates shouldn't be taken for those of long-range diffusion. No solution energy was checked. Sites differ, so in nitrides and carbides a case's mean solution energy has a standard error of about 0.24 eV (34% of its typical size), and its mean barrier one of 0.23 eV (18%). In other hosts those are 0.16 eV (26%) and 0.18 eV (16%)."], "members": [{"member": "amorphous W₄N"}, {"member": "amorphous W₂N"}, {"member": "amorphous WN"}]}, {"quantity": "the mean energy at that hop's top, against the guest's element, in eV", "methods_and_checks": ["Plane-wave PAW DFT, on paths that a learned potential proposed, in cells of 100 to 120 atoms that learned potentials quenched. The other methods are single points on them, and PBEsol's and RPBE's are scaled to their own volumes. This missed its check. It rests on three loose measurements of Cu's activation energy, with a mark of 25% on average. The last probably includes the energy of solution, and our mean top over the element is 58% under it. We found no value that we could use for amorphous Ta–N, Ta–Si–N, Ti–Si–N, W–N or a carbide. In 32 scored cases in metallic glasses the same barrier was on average 53% off, and too low in all. So these single hops' barriers and rates shouldn't be taken for those of long-range diffusion. No solution energy was checked. Sites differ, so in nitrides and carbides a case's mean solution energy has a standard error of about 0.24 eV (34% of its typical size), and its mean barrier one of 0.23 eV (18%). In other hosts those are 0.16 eV (26%) and 0.18 eV (16%)."], "members": [{"member": "amorphous W₄N"}, {"member": "amorphous W₂N"}, {"member": "amorphous WN"}]}]}